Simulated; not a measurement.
{"formula": "Li2ZrF6", "space_group": "P-31m", "property": "the optical frequencies, with the atoms that move in each", "method": {"name": "lattice dynamics at Γ, starting from the crystal as relaxed in rVV10", "program": "VASP 6.6.1", "run_in": "rVV10", "as_run": ["VASP calculated the vibrations at Γ from displacements in rVV10, for the relaxed crystal."], "in_general": "The harmonic frequencies at the zone centre of the primitive cell are calculated in the ground state's own method and magnetic order, for a metal or an insulator. They leave out the longitudinal shift, anharmonicity and the rest of the zone, so they can't show that a crystal is stable. Against 15 or more crystals' measurements, r²SCAN's and HSE06's highest frequency was typically 2 or 3% off, more if soft. Our DFT code gives the force constants, or VASP the forces on displaced atoms, from which our own scripts take them. The scripts impose the crystal's symmetry and the acoustic sum rule, and find the modes."}, "notes": ["VASP calculated the vibrations at Γ from displacements in rVV10, for the relaxed crystal."], "values": {"lowest_optical_vibration_at_Γ_in_cm⁻¹": 162, "highest_vibration_at_Γ_without_the_longitudinal_shift_in_cm⁻¹": 561}, "structure": {"cell": {"a": 4.987, "c": 4.674}, "sites": [["Li", "2c", "1/3", "2/3", 0], ["Zr", "1b", 0, 0, 0.5], ["F", "6k", 0.3317, 0, 0.2428]], "relaxed_in": "rVV10", "starting_structure": "a measured one from the Crystallography Open Database"}, "notes_on_the_results": {"notes": ["Optical vibrations at Γ in cm⁻¹, each with the element that has the largest share of its kinetic energy: 162 (×2, 100% F), 163 (69% F), 173 (×2, 76% F), 202 (85% F), 234 (×2, 91% F), 244 (×2, 100% F), 268 (100% F), 278 (85% Li), 291 (100% F), 312 (×2, 91% Li), 334 (76% Li), 383 (×2, 90% Li), 440 (×2, 72% F), 467 (×2, 90% F), 481 (55% F), 561 (100% F). In a polar crystal these are the transverse frequencies.", "Each element's frequency in cm⁻¹, if one of its atoms moved in every primitive cell, all in step, with the other atoms held, as a root mean square over sites and directions: Li 338, Zr 258 and F 310. The root mean square of all the frequencies at Γ, with the three acoustic ones as zero, is 311 cm⁻¹."]}, "run_times": {"this_calculation": ["VASP, rVV10 forces in one displaced cell for Γ phonons, 8 runs (9 atoms, 96 k-points): 43 to 91 s each on 16 vCPUs (AMD EPYC), summing to 8.8 min."]}}